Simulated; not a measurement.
{"step": "In• + NH₃ → In–NH₂ + H", "site": "a dangling bond on In, backed by two As and two O", "place": "1.0 Å into the InAs from interface 1, the upper cation-terminated (001) face of InAs under Al₂O₃", "stack": "Al₂O₃ on In-terminated InAs(001)", "series": ["a molecule that passivates one dangling bond and frees an H atom (at H100, a dangling bond on In, backed by two As and two O) in a stack of Al₂O₃ on In-terminated InAs(001), by the molecule", "the step X• + NH₃ → X–NH₂ + H (X is the site's own atom), at the dangling bonds in a stack of Al₂O₃ on In-terminated InAs(001)"], "model": "The clean cell has 256 atoms and is 12.2 × 12.2 Å in the plane. It repeats 16 Å of InAs and 13 Å of amorphous Al₂O₃, with no vacuum. The cell is a periodic stack of 16 Å of InAs(001), at its own r²SCAN lattice in the plane, and 13 Å of amorphous Al₂O₃, of about 3.2 g/cm³. The channel's two faces have 34 In–O and 2 In–H bonds. The film has just enough oxygen to close every shell. The learned potentials NEP89 and PET-MAD melted the film and cooled it over about 140 ps, with restraints that kept the faces' chosen bonds, the layers and a small dipole, and kept it from crystallising. It was chosen from several such quenches for a clean gap and a weak field in the channel, in r²SCAN. r²SCAN made and undid 24 defects in it, to let it settle, and relaxed its atoms and its period. A real interface has many local structures, and this is only one model.", "method": "Plane-wave PAW DFT in our DFT code, with waves that fade out about a cutoff of 510 eV and end at 561, the one k-point (¼, ¼, ¼) and 0.01 eV of Gaussian smearing. A model of springs sketched routes for this step, with its possible partners and the sides from which they meet. A learned potential followed those, and proposed 4 routes. The meta-GGA r²SCAN took a single point at each one's top, and relaxed the ends of the lowest 3, with all atoms free in a fixed lattice. It ran a climbing-image nudged elastic band of five inner images on 1 of them. The screened hybrid HSE06 then relaxed that route's ends and band again. The values in the double range-separated hybrid HISS and the long-range corrected hybrid LC-ωPBE are single points on HSE06's structures. The values in r²SCAN+rVV10 and the GGA RPBE are single points on r²SCAN's structures. The periodic images of each stage's fitted dipole are removed by this study's own model of layered dielectrics. Every functional's start, top and end were solved with a search for lower electronic states. This is one step at one site of one model, and another mechanism can be lower. The energies have no vibrations, tunnelling or temperature.", "known_errors": "Against 10 measured activation energies of H₂'s reaction with dangling bonds and of the H's loss, with zero-point terms, HSE06 was 0.35 eV off on average (16% of their size). That missed our marks, but beat predicting no change between like cases. The others' mean misses were: HISS 0.36 eV (17%), r²SCAN 0.39 eV (18%). At the Si and Ge of a channel, its barriers counted from H₂ in the gas were on average 0.33 eV too low (21%), and its energies to free an H atom 0.48 eV too high (18%). Some of the measured barriers count from H₂ dissolved in the oxide, which could move that first error by 0.1 eV (6%) either way. Those are all in Si, SiGe, SiC or SiO₂, and no other material's, passivant's or step's energy was checked. In 162 cases drawn at random, a wider search from another seed found a top over 0.1 eV lower in r²SCAN for 11, by up to 1.05 eV (65% of its barrier). In 124 cases, VASP's r²SCAN barrier on the same structures differed by 0.01 eV on average (0.9%).", "notes": ["In HSE06 the H that is given off ends bonded to As77, and not as a free atom.", "In HSE06 and r²SCAN the program warned that an end may lie above its minimum, which would make the barrier from it too low.", "In HSE06 and r²SCAN an atom over 5 Å away moves by over 0.4 Å between the ends, so the energies may include a change in the stack itself.", "In HSE06 the path dips at least 0.07 eV under its start on that side of the top, so the barrier from that dip is higher.", "In r²SCAN the H that is given off ends bonded to As77 and In87, and not as a free atom.", "In r²SCAN another route's start, with the reactants placed otherwise, lies 0.27 eV under this one's, so the barrier from there is that much higher.", "The two paths differ in whether O186–Al255 and In87–H260 change, so some of the functionals' spread may come from that.", "In HSE06, HISS, LC-ωPBE, r²SCAN, r²SCAN+rVV10 and RPBE the start has an electron in the stack's own bands, or on atoms further from the site. Its energy then may depend on this thin cell, so no barrier or reaction energy uses it."], "conventions": "The reaction energy is the end's less the start's. Each is this route's own local minimum, with the reactants or the products side by side, and their lowest form can lie well under it. Atoms keep their numbers in the clean stack, but for added ones and the site's own H, which follow those, and z runs across the layers. Each near atom is given in one periodic image, so a bond may cross the cell's edge. An IAO charge is an atom's charge in our DFT code's intrinsic atomic orbitals.", "bonds_in_HSE06": {"broken": ["As77–In87", "O129–Al232", "O186–Al255", "N257–H260"], "formed": ["As77–H260", "In88–N257", "O99–Al128", "Al116–O129", "O148–Al191"]}, "reverse_barrier_eV": {"HSE06": 1.0, "HISS": 1.15, "LC-ωPBE": 1.32, "r²SCAN": 0.97, "r²SCAN+rVV10": 0.97, "RPBE": 0.83}, "paths": {"HSE06": {"distance_along_it_angstrom": [0.0, 1.17, 1.9, 2.99, 4.04, 5.1, 6.1], "uncorrected_energy_eV": [0.0, -0.06, -0.07, 0.09, 1.39, 0.5, 0.4], "lengths_angstrom": {"As77–In87": [2.83, 2.85, 2.85, 2.9, 3.28, 3.66, 3.71], "As77–H260": [2.68, 2.64, 2.62, 2.46, 1.7, 1.55, 1.57], "In88–N257": [2.85, 2.87, 2.78, 2.7, 2.47, 2.16, 2.17], "O99–Al128": [3.38, 3.36, 3.23, 2.98, 2.83, 2.73, 2.24], "Al116–O129": [2.82, 2.04, 1.98, 1.98, 1.98, 1.98, 1.98], "O129–Al232": [2.14, 2.85, 2.96, 2.96, 2.96, 2.96, 2.97], "O148–Al191": [2.72, 2.65, 2.44, 2.18, 2.11, 2.09, 2.02], "O186–Al255": [2.2, 2.44, 2.78, 2.77, 2.77, 2.77, 2.77], "N257–H260": [1.03, 1.03, 1.03, 1.02, 1.55, 2.64, 2.96]}}, "r²SCAN": {"distance_along_it_angstrom": [0.0, 0.94, 1.72, 2.63, 3.57, 4.64, 5.66], "uncorrected_energy_eV": [0.0, -0.03, -0.04, 0.12, 1.29, 0.44, 0.32], "lengths_angstrom": {"As77–In87": [2.84, 2.85, 2.85, 2.95, 3.25, 3.64, 3.69], "As77–H260": [2.68, 2.65, 2.63, 2.43, 1.69, 1.56, 1.59], "In87–H260": [2.7, 2.7, 2.63, 2.47, 2.39, 2.19, 2.12], "In88–N257": [2.8, 2.81, 2.72, 2.7, 2.46, 2.17, 2.18], "O99–Al128": [3.35, 3.33, 3.14, 2.93, 2.79, 2.67, 2.17], "Al116–O129": [2.81, 2.14, 1.99, 1.99, 1.99, 1.99, 1.99], "O129–Al232": [2.15, 2.74, 2.93, 2.93, 2.93, 2.93, 2.94], "O148–Al191": [2.66, 2.59, 2.34, 2.16, 2.11, 2.08, 2.02], "N257–H260": [1.03, 1.03, 1.03, 1.03, 1.57, 2.65, 2.97]}}}, "hydrogen's_vibrations_in_r²SCAN": {"moving_atoms_with_all_others_held": ["H260"], "harmonic_modes_per_cm": {"start": [1020, 1299, 3142], "top": ["680i", 884, 978], "end": [575, 592, 1455]}, "zero_point_energy_to_add_eV": {"barrier": {"H": -0.223, "D": -0.158}, "reverse_barrier": {"H": -0.047, "D": -0.033}, "reaction_energy": {"H": -0.176, "D": -0.124}}}, "rates": {"about": "Estimates as (kT/h) exp(−barrier/kT), with any zero-point term above, and with no entropy or tunnelling. They are for atoms that already lie as at that end, so the supply of a reactant isn't in them. A barrier under 0.15 eV has none, nor has a path with no top between its ends, or an end that is held or that lies over a dip. The isotope ratio is from the harmonic partition functions of the modes above. An error of 0.1 eV is a factor of 18 at 125 °C, and of 6 at 400 °C.", "reverse at 125 °C": {"log10_per_second": {"HSE06": 0.9, "HISS": -1.0, "LC-ωPBE": -3.2, "r²SCAN": 1.2, "r²SCAN+rVV10": 1.2, "RPBE": 3.0}, "spread_in_decades": 6.2, "rate_over_that_with_D_for_every_moving_H": 1.7}, "reverse at 400 °C": {"log10_per_second": {"HSE06": 6.0, "HISS": 4.9, "LC-ωPBE": 3.6, "r²SCAN": 6.2, "r²SCAN+rVV10": 6.2, "RPBE": 7.3}, "spread_in_decades": 3.7, "rate_over_that_with_D_for_every_moving_H": 1.5}}, "electrons_in_HSE06": {"gap of InAs, eV": 0.25, "start": {"iao_charges": {"N257": -0.71, "H258": 0.3, "H259": 0.3, "H260": 0.32, "In88": 0.74}, "hirshfeld_spins": {"In81": 0.04, "In87": 0.04, "In86": 0.03, "As78": 0.03}}, "top": {"iao_charges": {"N257": -0.79, "H258": 0.28, "H259": 0.28, "H260": 0.15, "In88": 0.78}, "hirshfeld_spins": {"In87": 0.34, "As76": 0.09, "O90": 0.07, "As77": 0.06}, "localised orbitals over the valence edge of InAs": [{"eV": 0.84, "spin": "up", "filling": 1.0, "largest_shares": {"In87": 0.28, "As76": 0.1, "O90": 0.07, "As77": 0.06}}]}, "end": {"iao_charges": {"N257": -0.83, "H258": 0.27, "H259": 0.29, "H260": -0.03, "In88": 0.79}, "hirshfeld_spins": {"In87": 0.35, "As77": 0.14, "As76": 0.1, "O90": 0.06}, "localised orbitals over the valence edge of InAs": [{"eV": 0.45, "spin": "up", "filling": 1.0, "largest_shares": {"In87": 0.23, "As76": 0.12, "H260": 0.12, "As77": 0.1}}]}}, "ends_in_HSE06": {"start": [{"atom": "N257", "bonds_angstrom": {"H258": 1.01, "H259": 1.015, "H260": 1.027, "Al200": 2.107}, "bond_angles_degrees": [91.2, 104.4, 107.1, 107.8, 117.1, 125.3]}, {"atom": "H258", "bonds_angstrom": {"N257": 1.01}}, {"atom": "H259", "bonds_angstrom": {"N257": 1.015}}, {"atom": "H260", "bonds_angstrom": {"N257": 1.027}}, {"atom": "In88", "bonds_angstrom": {"O91": 2.128, "O227": 2.271, "As79": 2.589, "As80": 2.675}, "bond_angles_degrees": [81.9, 90.2, 91.2, 118.6, 137.6, 141.0]}], "end": [{"atom": "N257", "bonds_angstrom": {"H259": 1.012, "H258": 1.014, "Al200": 1.966, "In88": 2.171}, "bond_angles_degrees": [93.5, 106.7, 108.4, 109.0, 117.4, 120.4]}, {"atom": "H258", "bonds_angstrom": {"N257": 1.014}}, {"atom": "H259", "bonds_angstrom": {"N257": 1.012}}, {"atom": "H260", "bonds_angstrom": {"As77": 1.571}}, {"atom": "In88", "bonds_angstrom": {"N257": 2.171, "O91": 2.173, "O227": 2.376, "As79": 2.585, "As80": 2.665}}]}, "near_atoms_in_HSE06_angstrom": {"start": {"H260": [0.34, 0.29, 1.04], "N257": [0.76, 1.13, 0.62], "As77": [-0.41, -1.22, -1.04], "H259": [1.7, 0.85, 0.35], "H258": [0.25, 1.33, -0.23], "In87": [-2.29, 0.35, 0.37], "O228": [0.55, -0.42, 2.81], "O99": [-1.32, 1.91, 1.55], "Al200": [0.27, 2.27, 2.33], "In72": [1.32, 0.19, -2.65], "Al247": [2.18, 0.25, 2.74], "In86": [0.96, -3.13, 0.16], "O89": [3.16, -0.48, 1.57], "O126": [2.1, 2.03, 2.59], "As80": [3.04, 1.82, -1.31], "As76": [-3.47, 1.85, -1.39], "In88": [1.7, 3.75, -0.03], "Al134": [0.54, -2.02, 3.42], "In69": [-1.79, -2.87, -2.59], "O227": [0.65, 4.02, 1.97], "Al185": [-2.56, 3.04, 1.99], "In83": [4.53, 0.28, 0.35], "In71": [-1.72, 3.26, -2.75], "O148": [-0.23, 1.97, 4.02], "Al128": [-1.28, 0.73, 4.71], "As79": [-0.27, 4.9, -1.24], "Al151": [3.12, 3.45, 2.73], "O92": [-3.03, 4.38, 0.94], "O91": [3.41, 4.21, 1.15], "Al191": [1.45, 0.81, 5.82], "Al188": [0.98, 5.16, 3.29], "In81": [4.34, 6.04, 0.56], "Al116": [5.39, -2.97, 5.92], "O129": [3.29, -2.8, 7.8], "Al232": [2.82, -0.83, 8.49], "Al255": [-4.09, 0.25, 10.61], "O186": [-2.08, 1.0, 11.1]}, "top, those over 0.1 Å from the start": {"H260": [0.0, 0.0, 0.0], "N257": [0.41, 1.44, 0.38], "As77": [0.03, -1.29, -1.11], "H259": [1.28, 1.17, -0.07], "H258": [-0.23, 1.76, -0.35], "In87": [-2.29, 0.15, 0.72], "O228": [0.45, -0.46, 2.7], "O99": [-1.48, 1.69, 1.99], "Al200": [0.23, 2.1, 2.3], "In72": [1.59, 0.17, -2.73], "Al247": [2.11, 0.12, 2.56], "In86": [1.12, -3.28, 0.16], "O89": [3.1, -0.69, 1.45], "O126": [2.08, 1.9, 2.36], "As80": [3.15, 1.82, -1.31], "As76": [-3.26, 1.7, -1.27], "In88": [1.6, 3.58, 0.02], "Al134": [0.44, -2.04, 3.38], "In69": [-1.72, -2.82, -2.47], "O227": [0.6, 3.9, 2.04], "Al185": [-2.63, 2.98, 2.1], "O148": [-0.05, 1.88, 4.15], "Al128": [-1.34, 0.71, 4.64], "Al151": [3.01, 3.38, 2.7], "O92": [-2.98, 4.28, 0.95], "Al191": [1.26, 0.95, 5.52], "In81": [4.36, 5.94, 0.58], "Al116": [5.06, -3.0, 6.05], "O129": [3.58, -3.04, 7.38], "Al232": [2.57, -0.48, 8.45], "Al255": [-4.32, 0.2, 10.55], "O186": [-1.85, 1.13, 11.4]}, "end, those over 0.1 Å from the start": {"H260": [-0.75, -0.86, -0.26], "N257": [0.3, 1.8, 0.47], "As77": [0.15, -1.55, -1.35], "H259": [0.79, 0.95, 0.21], "H258": [-0.53, 1.85, -0.11], "In87": [-2.25, 0.15, 0.92], "O228": [0.41, -0.4, 2.78], "O99": [-1.51, 1.6, 2.35], "In72": [1.6, 0.24, -2.74], "Al247": [2.07, 0.19, 2.58], "In86": [1.18, -3.38, 0.18], "O89": [3.02, -0.64, 1.45], "O126": [2.05, 1.97, 2.37], "As80": [3.15, 1.78, -1.28], "As76": [-3.15, 1.6, -1.25], "In88": [1.56, 3.5, -0.02], "Al134": [0.43, -2.01, 3.4], "In69": [-1.7, -3.0, -2.59], "O227": [0.56, 4.02, 2.07], "Al185": [-2.65, 2.95, 2.21], "In83": [4.47, 0.17, 0.36], "In71": [-1.63, 3.19, -2.71], "O148": [0.03, 1.99, 4.21], "Al128": [-1.32, 0.76, 4.42], "Al151": [3.01, 3.42, 2.7], "O92": [-2.89, 4.19, 0.96], "O91": [3.31, 4.15, 1.11], "Al191": [1.23, 1.02, 5.51], "In81": [4.4, 5.84, 0.54], "Al116": [5.05, -2.98, 6.05], "O129": [3.59, -3.02, 7.38], "Al232": [2.55, -0.45, 8.44], "Al255": [-4.32, 0.22, 10.53], "O186": [-1.85, 1.14, 11.38]}}, "run_times": ["r²SCAN relaxation in our DFT code (256 atoms): 126 s on 16 vCPUs (AMD EPYC).", "r²SCAN single point with a search for lower states in our DFT code, 4 runs (256 to 259 atoms): 169 to 421 s each on 32 vCPUs (AMD EPYC, Intel Xeon).", "sketches of the reaction's routes from a model of springs: 3 s on 2 vCPUs (AMD EPYC).", "searches for saddles and their ends with a learned potential, and not DFT (259 atoms): 33 s on one shared H100.", "r²SCAN single point in our DFT code, 4 runs (259 atoms): 138 to 280 s each on 16 vCPUs (AMD EPYC, Intel Xeon).", "r²SCAN relaxation of a reaction's end in our DFT code, 6 runs (259 atoms): 423 to 1,103 s each on 16 vCPUs (Intel Xeon, Intel Xeon 6975P-C, Intel Xeon Platinum 8259CL, Intel Xeon Platinum 8375C).", "r²SCAN elastic band in our DFT code (259 atoms): 2,216 s on 32 vCPUs (Intel Xeon).", "r²SCAN relaxation of a reaction's end in our DFT code (255 atoms): 22 s on one H100.", "r²SCAN single point with a search for lower states in our DFT code (255 atoms): 17 s on one H100.", "HSE06 relaxation in our DFT code (256 atoms): 28 s on one H100.", "HSE06 single point with a search for lower states in our DFT code (256 atoms): 52 s on one H200.", "HSE06 relaxation of a reaction's end in our DFT code, 2 runs (259 atoms): 880 to 884 s each on 32 vCPUs (AMD EPYC).", "HSE06 elastic band in our DFT code (259 atoms): 327 s on one H100.", "HSE06 single point with a search for lower states in our DFT code, 4 runs (255 to 259 atoms): 50 to 81 s each on one H100.", "HSE06 relaxation of a reaction's end in our DFT code (255 atoms): 42 s on one H100.", "HISS single point with a search for lower states in our DFT code, 4 runs (255 to 259 atoms): 63 to 86 s each on one H100.", "HISS single point with a search for lower states in our DFT code (256 atoms): 79 s on one H200.", "RPBE single point with a search for lower states in our DFT code, 3 runs (259 atoms): 182 to 288 s each on 32 vCPUs (AMD EPYC, Intel Xeon).", "RPBE single point with a search for lower states in our DFT code, 2 runs (255 to 256 atoms): 12 to 15 s each on one H100.", "r²SCAN+rVV10 single point with a search for lower states in our DFT code, 3 runs (259 atoms): 140 to 537 s each on 32 vCPUs (AMD EPYC, Intel Xeon).", "r²SCAN+rVV10 single point with a search for lower states in our DFT code, 2 runs (255 to 256 atoms): 14 to 17 s each on one H100.", "LC-ωPBE single point with a search for lower states in our DFT code, 5 runs (255 to 259 atoms): 104 to 192 s each on one H100.", "r²SCAN displacements of hydrogen in our DFT code, 3 runs (259 atoms): 418 to 1,037 s each on 16 vCPUs (AMD EPYC, Intel Xeon)."]}